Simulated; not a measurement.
{"material": "PdCu on diamond(111)", "family": "contacts to diamond", "design": {"semiconductor": "diamond", "face": "(111)", "contact": "PdCu", "termination": null}, "name": "PdCu on diamond(111)", "semiconductor": "diamond", "semiconductor_face": "(111)", "contact": "PdCu", "contact_structure": "relaxed from COD 9008813", "contact_space_group": "Pm-3m", "spin": "none, so any magnetic order is left out", "terminating_element": null, "segregated_element": null, "method": "Periodic cells of alternating semiconductor and contact, each with two interfaces and its own orientation of the contact, which takes the strain. The learned potential PET-MAD chose each cell's endings and arrangement. Our DFT code then relaxed all but the semiconductor's middle in r²SCAN (PAW, 480 eV). A barrier joins r²SCAN's Fermi level to the bulk's HSE06 band edges through the electrostatic potential in that middle, with spin–orbit coupling in the valence edge. It and the interface energy are means of the cell's two interfaces. The interface energy is against the bulk semiconductor and the strained contact, whose strain energy is the learned potential's, at the chemical potentials given, which are in the middle of any range that is left free, and against the pure element for any added atoms. That with no reservoir has each cell at the potentials that favour it least, of those that the two crystals allow. A relaxation has settled once its forces are under 0.12 eV/Å and the next step promises under 0.03 eV, or once they are under 0.35 eV/Å and two steps have gained under 0.03 eV.", "check_against_measurements": {"summary": "This method failed its comparison with measurements on such contacts. Against published hole barriers of 38 contacts on bare or terminated diamond, it was 0.62 eV off (root mean square), and 0.31 eV too high on average. The difference between two contacts or terminations was 0.66 eV off, which ties with the 0.67 eV of predicting none. Compounds and interface energies are unchecked. That comparison came before terminated faces were made to keep their order, and a rerun of most of those cases was no better. The calculated gap is 5.30 eV, against a measured 5.47 (as quoted by Baumann and Nemanich, Journal of Applied Physics 83, 2072, 1998). So these values are this method's, and aren't known to be a real contact's.", "properties": {}}, "notes": ["with one cell, the barrier is that of the arrangement found, and another search could give a different one", "every interface is clean and at 0 K; the search lets the outer 3 to 4 Å of each crystal mix, which for a reactive metal can take up most or all of the contact, as that may be only 11 Å thick", "the search is short and can miss the lowest arrangement, and the barriers have no image lowering or band bending", "the k-mesh is shifted to leave out the zone's centre, so states at a band's very edge aren't sampled; a negative barrier means that the Fermi level lies in the band, and its size is rough", "VASP supplied the band edges' small steps from the k-mesh to the true extrema, and the spin–orbit shift"], "electron_barrier_eV": 4.1, "hole_barrier_eV": 1.2, "hse06_band_gap_eV": 5.3, "interface_energy_J_per_m2": 4.07, "interface_energy_with_no_reservoir_J_per_m2": 4.19, "values_are": "means over the cells", "cells_without_a_result": 0, "barrier_standard_error_eV": 0.14, "barrier_standard_error_is": "from the 0.14 eV by which such a contact's cells usually scatter", "chemical_potentials_against_the_elements_eV": {"C": 0.0, "Pd": -0.13, "Cu": -0.13}, "cells": [{"contact_face": "(100)", "contact_strains_percent": [3.5, -0.4], "area_angstrom2": 27.4, "formula": "C111Cu12Pd15", "electron_barrier_eV": 4.1, "hole_barrier_eV": 1.2, "interface_energy_J_per_m2": 4.07, "rough_electron_barriers_at_the_semiconductors_upper_and_lower_faces_from_the_field_in_its_middle_eV": [4.17, 4.02], "k_mesh": [6, 4, 1], "largest_force_eV_per_angstrom": 0.287, "relaxation_settled": true, "thickest_mixed_layer_angstrom": 0.0, "contact_atoms": 27, "contact_atoms_over_3.6_angstrom_from_the_semiconductors": 16, "structure_from_the_learned_potential": {"lattice_angstrom": [[0.0, 4.361, 0.0], [-6.294, -2.18, 0.0], [2.936, -1.063, 36.806]], "species": ["Pd", "Pd", "Pd", "Cu", "Cu", "Cu", "Pd", "Pd", "Pd", "C", "C", "C", "C", "C", "C", "C", "C", "C", "C", "C", "C", "C", "C", "C", "C", "C", "C", "C", "C", "C", "C", "C", "C", "C", "C", "C", "C", "C", "C", "C", "C", "C", "C", "C", "C", "C", "C", "C", "C", "C", "C", "C", "C", "C", "C", "C", "C", "C", "C", "C", "C", "C", "C", "C", "C", "C", "C", "C", "C", "C", "C", "C", "C", "C", "C", "C", "C", "C", "C", "C", "C", "C", "C", "C", "C", "C", "C", "C", "C", "C", "C", "C", "C", "C", "C", "C", "C", "C", "C", "C", "C", "C", "C", "C", "C", "C", "C", "C", "C", "C", "C", "C", "C", "C", "C", "C", "C", "C", "C", "C", "Pd", "Pd", "Pd", "Cu", "Cu", "Cu", "Pd", "Pd", "Pd", "Cu", "Cu", "Cu", "Pd", "Pd", "Pd", "Cu", "Cu", "Cu"], "cartesian_positions_angstrom": [[-3.779, 0.594, -15.478], [-5.896, -1.921, -15.415], [-1.66, 2.469, -15.416], [-1.829, 0.245, -13.991], [-5.727, 0.226, -13.99], [-3.777, 2.834, -13.92], [-6.032, -1.984, -12.619], [-1.526, 2.386, -12.618], [-3.779, 0.751, -12.233], [-0.003, 0.016, -10.554], [-1.263, 2.193, -10.552], [-4.998, 0.017, -10.477], [-2.558, 0.018, -10.477], [-3.783, 2.124, -10.465], [-1.268, 0.736, -10.102], [0.004, 2.918, -10.1], [-2.528, 2.903, -10.096], [-5.036, -1.459, -10.094], [-3.778, 0.715, -9.919], [-0.001, 2.907, -8.476], [-1.265, 0.727, -8.48], [-2.53, 2.903, -8.458], [-5.038, -1.457, -8.459], [-3.781, 0.723, -8.399], [-1.264, 3.633, -7.973], [-0.006, 1.453, -7.975], [-2.517, 1.45, -7.947], [-5.044, 1.451, -7.952], [-3.784, -0.733, -7.931], [-0.012, 1.453, -6.419], [-1.272, 3.634, -6.414], [-2.52, 1.452, -6.411], [-5.05, 1.451, -6.412], [-3.789, -0.735, -6.399], [-1.269, 2.178, -5.901], [-0.011, -0.002, -5.904], [-3.784, 2.178, -5.903], [-5.048, -0.006, -5.904], [-2.532, -0.004, -5.9], [-1.266, 2.18, -4.36], [-0.008, 0.001, -4.363], [-3.784, 2.174, -4.362], [-5.046, -0.004, -4.36], [-2.524, -0.002, -4.357], [-5.046, -1.46, -3.846], [-2.524, 2.902, -3.847], [-3.786, 0.723, -3.844], [-0.012, 2.91, -3.848], [-1.261, 0.726, -3.848], [-5.036, -1.454, -2.313], [-2.518, 2.907, -2.313], [-3.777, 0.727, -2.313], [0.0, 2.907, -2.313], [-1.259, 0.727, -2.313], [-3.777, -0.727, -1.799], [-1.259, 3.634, -1.799], [-2.518, 1.454, -1.799], [-5.036, 1.454, -1.799], [0.0, 1.454, -1.799], [-3.777, -0.727, -0.257], [-1.259, 3.634, -0.257], [-2.518, 1.454, -0.257], [-5.036, 1.454, -0.257], [0.0, 1.454, -0.257], [-2.518, 0.0, 0.257], [0.0, 4.361, 0.257], [-1.259, 2.18, 0.257], [-3.777, 2.18, 0.257], [-5.036, 0.0, 0.257], [-2.518, 0.0, 1.799], [0.0, 4.361, 1.799], [-1.259, 2.18, 1.799], [-3.777, 2.18, 1.799], [-5.036, 0.0, 1.799], [-1.259, 0.727, 2.313], [-5.036, -1.454, 2.313], [0.0, 2.907, 2.313], [-2.518, 2.907, 2.313], [-3.777, 0.727, 2.313], [-1.26, 0.727, 3.844], [-5.041, -1.455, 3.848], [-0.006, 2.91, 3.85], [-2.52, 2.908, 3.84], [-3.786, 0.73, 3.849], [-1.267, 3.635, 4.364], [-2.522, 1.454, 4.36], [-5.042, 1.457, 4.364], [-0.004, 1.456, 4.365], [-3.775, -0.727, 4.358], [-5.05, 1.457, 5.902], [-2.527, 1.452, 5.907], [-0.012, 1.456, 5.905], [-1.276, 3.639, 5.908], [-3.786, -0.724, 5.901], [-0.018, 0.005, 6.413], [-5.046, 0.002, 6.408], [-3.784, 2.182, 6.412], [-1.27, 2.183, 6.414], [-2.529, 0.002, 6.423], [-5.047, 0.007, 7.941], [-0.022, 0.003, 7.95], [-3.786, 2.176, 7.953], [-2.53, 0.001, 7.969], [-1.279, 2.187, 7.967], [-5.049, -1.456, 8.428], [-6.308, 0.729, 8.462], [-3.784, 0.725, 8.463], [-2.538, 2.914, 8.486], [-1.274, 0.735, 8.477], [-5.039, -1.453, 9.964], [-6.311, 0.722, 10.028], [-3.78, 0.718, 10.023], [-2.534, 2.904, 10.125], [-1.265, 0.72, 10.108], [-3.831, -0.724, 10.49], [-6.258, -0.726, 10.472], [-5.045, 1.456, 10.5], [-2.539, 1.443, 10.553], [-1.253, 3.625, 10.554], [-5.04, 1.433, 12.023], [-5.032, -0.672, 12.373], [-2.898, 1.416, 12.639], [-0.885, 3.718, 12.637], [-5.038, 1.507, 14.078], [-0.797, 1.578, 14.095], [-2.979, -0.785, 14.097], [-2.933, 1.396, 15.534], [-0.844, 3.776, 15.537], [-5.036, -0.698, 15.552], [-2.932, -0.811, 17.007], [-0.846, 1.648, 17.006], [-5.034, 1.46, 17.0], [-2.936, 1.379, 18.459], [-0.837, 3.828, 18.46], [-5.041, -0.736, 18.452], [-2.944, -0.823, 19.908], [-0.842, 1.708, 19.92], [-5.031, 1.413, 19.91]]}, "structure_relaxed_in_r2scan": {"lattice_angstrom": [[0.0, 4.361, 0.0], [-6.294, -2.18, 0.0], [2.944, -1.112, 36.763]], "species": ["Pd", "Pd", "Pd", "Cu", "Cu", "Cu", "Pd", "Pd", "Pd", "C", "C", "C", "C", "C", "C", "C", "C", "C", "C", "C", "C", "C", "C", "C", "C", "C", "C", "C", "C", "C", "C", "C", "C", "C", "C", "C", "C", "C", "C", "C", "C", "C", "C", "C", "C", "C", "C", "C", "C", "C", "C", "C", "C", "C", "C", "C", "C", "C", "C", "C", "C", "C", "C", "C", "C", "C", "C", "C", "C", "C", "C", "C", "C", "C", "C", "C", "C", "C", "C", "C", "C", "C", "C", "C", "C", "C", "C", "C", "C", "C", "C", "C", "C", "C", "C", "C", "C", "C", "C", "C", "C", "C", "C", "C", "C", "C", "C", "C", "C", "C", "C", "C", "C", "C", "C", "C", "C", "C", "C", "C", "Pd", "Pd", "Pd", "Cu", "Cu", "Cu", "Pd", "Pd", "Pd", "Cu", "Cu", "Cu", "Pd", "Pd", "Pd", "Cu", "Cu", "Cu"], "cartesian_positions_angstrom": [[-3.771, 0.626, -15.427], [-5.896, -1.851, -15.387], [-1.655, 2.539, -15.393], [-1.806, 0.315, -13.961], [-5.74, 0.294, -13.966], [-3.773, 2.864, -13.92], [-6.004, -1.912, -12.592], [-1.54, 2.46, -12.59], [-3.77, 0.729, -12.236], [0.004, 0.018, -10.562], [-1.254, 2.197, -10.562], [-4.983, 0.019, -10.502], [-2.562, 0.02, -10.504], [-3.771, 2.117, -10.491], [-1.268, 0.735, -10.109], [0.018, 2.916, -10.113], [-2.524, 2.906, -10.108], [-5.017, -1.455, -10.107], [-3.772, 0.719, -9.912], [0.005, 2.908, -8.5], [-1.261, 0.728, -8.496], [-2.522, 2.904, -8.484], [-5.027, -1.453, -8.484], [-3.778, 0.724, -8.417], [-1.258, 3.633, -7.996], [0.004, 1.455, -7.997], [-2.515, 1.452, -7.961], [-5.038, 1.456, -7.964], [-3.773, -0.732, -7.956], [-0.0, 1.453, -6.435], [-1.262, 3.629, -6.434], [-2.511, 1.458, -6.42], [-5.048, 1.457, -6.422], [-3.775, -0.737, -6.417], [-1.255, 2.178, -5.91], [-0.008, 0.001, -5.914], [-3.78, 2.175, -5.907], [-5.036, -0.001, -5.916], [-2.515, 0.0, -5.912], [-1.265, 2.183, -4.366], [-0.008, -0.001, -4.37], [-3.785, 2.177, -4.368], [-5.044, -0.002, -4.373], [-2.522, 0.001, -4.369], [-5.042, -1.454, -3.854], [-2.527, 2.908, -3.854], [-3.785, 0.724, -3.856], [-0.005, 2.906, -3.854], [-1.263, 0.727, -3.854], [-5.036, -1.454, -2.313], [-2.518, 2.907, -2.313], [-3.777, 0.727, -2.313], [0.0, 2.907, -2.313], [-1.259, 0.727, -2.313], [-3.777, -0.727, -1.799], [-1.259, 3.634, -1.799], [-2.518, 1.454, -1.799], [-5.036, 1.454, -1.799], [0.0, 1.454, -1.799], [-3.777, -0.727, -0.257], [-1.259, 3.634, -0.257], [-2.518, 1.454, -0.257], [-5.036, 1.454, -0.257], [0.0, 1.454, -0.257], [-2.518, 0.0, 0.257], [0.0, 4.361, 0.257], [-1.259, 2.18, 0.257], [-3.777, 2.18, 0.257], [-5.036, 0.0, 0.257], [-2.518, 0.0, 1.799], [0.0, 4.361, 1.799], [-1.259, 2.18, 1.799], [-3.777, 2.18, 1.799], [-5.036, 0.0, 1.799], [-1.259, 0.727, 2.313], [-5.036, -1.454, 2.313], [0.0, 2.907, 2.313], [-2.518, 2.907, 2.313], [-3.777, 0.727, 2.313], [-1.259, 0.728, 3.854], [-5.038, -1.45, 3.855], [0.0, 2.91, 3.854], [-2.515, 2.904, 3.855], [-3.778, 0.723, 3.854], [-1.259, 3.635, 4.369], [-2.519, 1.449, 4.368], [-5.033, 1.457, 4.368], [-0.003, 1.457, 4.371], [-3.774, -0.73, 4.368], [-5.032, 1.458, 5.908], [-2.516, 1.456, 5.91], [-0.004, 1.453, 5.914], [-1.262, 3.635, 5.911], [-3.771, -0.719, 5.911], [-0.004, -0.003, 6.421], [-5.036, 0.005, 6.416], [-3.769, 2.186, 6.418], [-1.263, 2.182, 6.43], [-2.512, 0.004, 6.433], [-5.042, -0.001, 7.952], [-0.005, 0.002, 7.963], [-3.773, 2.184, 7.961], [-2.52, 0.007, 7.988], [-1.266, 2.177, 7.986], [-5.036, -1.46, 8.443], [-6.304, 0.727, 8.47], [-3.782, 0.728, 8.469], [-2.522, 2.917, 8.498], [-1.256, 0.73, 8.502], [-5.034, -1.462, 9.97], [-6.291, 0.721, 10.03], [-3.784, 0.728, 10.026], [-2.524, 2.914, 10.13], [-1.248, 0.733, 10.126], [-3.825, -0.719, 10.497], [-6.243, -0.724, 10.501], [-5.039, 1.454, 10.504], [-2.538, 1.448, 10.56], [-1.237, 3.632, 10.563], [-5.028, 1.431, 12.028], [-5.023, -0.685, 12.384], [-2.882, 1.45, 12.633], [-0.871, 3.754, 12.636], [-5.023, 1.487, 14.082], [-0.783, 1.599, 14.079], [-2.973, -0.749, 14.084], [-2.918, 1.434, 15.51], [-0.838, 3.788, 15.511], [-5.024, -0.701, 15.538], [-2.918, -0.769, 16.989], [-0.836, 1.644, 16.988], [-5.027, 1.464, 16.974], [-2.935, 1.416, 18.444], [-0.822, 3.823, 18.439], [-5.025, -0.72, 18.446], [-2.921, -0.787, 19.892], [-0.834, 1.689, 19.911], [-5.028, 1.436, 19.894]]}}], "notes_on_the_results": {"notes": ["the search could add or remove atoms at the chemical potentials given, as if from a reservoir, and the interface energy includes what that gained; had the two crystals been their only source, with pure elements left over, the same cells would give 4.19 J/m², or less if those elements reacted in turn"]}, "run_times": ["structure search with the learned potential PET-MAD, 2 runs (138 to 148 atoms): 926 to 1,004 s each on 16 vCPUs (AMD EPYC).", "r²SCAN relaxation in our DFT code (138 atoms): 214 s on 16 vCPUs (AMD EPYC).", "r²SCAN single point in our DFT code (138 atoms): 297 s on 16 vCPUs (AMD EPYC)."]}